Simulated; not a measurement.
{"formula": "CrMn2AsN", "space_group": "I-42m", "property": "a calculation that gave no result", "of": {"calculation": "magnetocrystalline anisotropy", "settings": {"functional": "r2SCAN", "self-consistent": false}}, "method": {"name": "magnetocrystalline anisotropy, for the crystal as relaxed in r²SCAN", "program": "dft"}, "notes": ["The remaining notes are on the crystal's structure and ground state.", "A non-collinear magnetic order, of which none was calculated, may be lower.", "r²SCAN can give a metal moments that are too large, or that the real one lacks, and can choose the wrong order.", "r²SCAN's large moments on Mn made several metals' volumes over 5% too large in our tests."], "caution": "The crystal's structure or ground state is in some doubt; see the notes after the results.", "structure": {"cell": {"a": 5.633, "c": 8.401}, "sites": [["Cr", "4c", 0, 0.5, 0], ["Mn", "8i", 0.2029, 0.2029, 0.2376], ["As", "2a", 0, 0, 0], ["As", "2b", 0, 0, 0.5], ["N", "4d", 0, 0.5, 0.25]], "relaxed_in": "r²SCAN", "starting_structure": "a calculated one, made by putting other elements into a structure from the Materials Project or the Crystallography Open Database and relaxing it with the learned potential PET-OMat"}, "ground_state": {"method": "r²SCAN", "program": "dft", "energy_above_hull_meV_per_atom": 105, "magnetic_order": "antiferromagnetic"}, "notes_on_the_results": {"notes": ["The anisotropy is not settled, since the spins' response to spin–orbit coupling comes out unstable. An unstable response may be the method's fault, or the calculated collinear order may be no minimum.", "The remaining notes are on the crystal's structure and ground state.", "The crystal's relaxation began in space group I4/mcm with 10 atoms in the primitive cell, and didn't keep that symmetry.", "Against the structure on which the magnetic orders were first compared, the lowest one's relaxation strains the crystal by up to 2.7% and shifts atoms by up to 0.15 Å."]}, "run_times": {"this_calculation": ["r²SCAN single point with force-theorem magnetic anisotropy, stopped by an error, 3 runs (20 atoms, 245 k-points, spin-polarised): 2.0 to 4.7 min each on 16 vCPUs (AMD EPYC), summing to 8.7 min."]}}